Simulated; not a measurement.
{"formula": "Ag4HfTe4", "space_group": "I-42m", "property": "lattice thermal conductivity", "of": {"temperature_K": 600}, "method": {"name": "the phonons' Boltzmann equation with three-phonon, four-phonon and isotope scattering, and wave-like tunnelling between branches, on forces from r²SCAN+rVV10", "program": "The DFT code, phono3py 4.13 and FourPhonon 1.3, with our own scripts for the force constants", "known_error": "In our tests near 300 K, some in PBEsol, crystals that were too anharmonic for this method or had imaginary modes came out at 0.3 to 4 times the measured value."}, "notes": ["The crystal is taken as perfectly ordered, and any mixing of its elements on one kind of site, as in a solid solution, would usually lower the conductivity, and greatly if their masses differ widely.", "An element's sites are numbered in the order in which the structure lists them.", "Wavevectors q are in the reciprocal axes of the conventional cell.", "The values leave out spin–orbit coupling.", "The remaining notes are on the crystal's structure and ground state.", "r²SCAN+rVV10 puts Cu's and Ag's filled d levels too high, so such a compound's gap is typically 0.6 to 1.1 eV too narrow, and can close.", "With spin–orbit coupling a gap in r²SCAN+rVV10 is usually too narrow, so it needn't be nearer the real one than the gap without."], "caution": "Some of these results are doubtful; see the notes after them.", "structure": {"cell": {"a": 6.438, "c": 12.875}, "sites": [["Ag", "4c", 0, 0.5, 0], ["Ag", "4e", 0, 0, 0.2443], ["Hf", "2a", 0, 0, 0], ["Te", "8i", 0.2494, 0.2494, 0.1236]], "relaxed_in": "r²SCAN+rVV10", "starting_structure": "a calculated one from the Alexandria database"}, "values": {"conductivity_W_per_m_K": null}, "ground_state": {"method": "r²SCAN+rVV10", "program": "dft", "energy_above_hull_meV_per_atom": 60, "magnetic_order": "none"}, "notes_on_the_results": {"notes": ["The conductivity isn't settled, since in displacements as large as thermal motion's at 600 K the cubic forces are 33.1% of the harmonic ones, and we trust force constants of the lattice at rest only up to 30%. The fitted force constants give no imaginary phonon.", "Its phonons' widths are on average 14.1% of their frequencies, where we trust this perturbation theory only up to 8%. Without four-phonon scattering, whose calculated rates are unsure once they are so high, the mean width would be 8.5%. The solution itself came to 0.39 W/(m K), as a mean over directions. That and the figures below may be far off, and count as no values. In our tests, crystals that were too anharmonic mostly came out at 0.4 to 0.9 times their measured conductivities, but CuI at 4 times. The force constants were fitted to the forces in 132 randomly displaced supercells, with Born charges found by perturbation theory with r²SCAN.", "By direction, the solution came to 0.44 W/(m K) in the plane of a and b, and 0.30 along c.", "The heat capacity is 1.39 MJ/(m³ K). In displacements as large as classical thermal motion's, the cubic forces are 33% of the harmonic ones. The strongest bonds set that figure, which says little of a loosely held atom. Over all the modes, most of which carry little heat, the phonons' widths are on average 14.1% of their frequencies, and would be 8.5% without four-phonon scattering. Four-phonon collisions make 46% of the scattering of those that carry the heat.", "Half of the heat is carried by phonons below 15 cm⁻¹, and nine tenths below 42, in a spectrum that reaches 196 and whose widest gap runs from 142 to 165. Half is carried by free paths of over 19 nm, in modes that hold 0.29% of the heat capacity. Half is carried by phonons that are faster than 1.3 km/s, and half by those that live longer than 13 ps. These medians follow whichever modes still carry the heat, so more scattering can raise them.", "By frequency, in steps of 10 cm⁻¹ from zero, the shares of the heat are 24, 38, 22, 6, 4, 1 and 2%, with 4% above 70. By branch, counted from the lowest at each wavevector, the first 6 carry 27, 36, 21, 2, 2 and 5%, and the other 21 together 6%.", "These are the 8 modes with the largest shares of the heat on this mesh of 1,210 wavevectors, each with its number of equivalent wavevectors, its frequency, speed and lifetime, and their joint share: branch 3 at q = (1/11, 0, 0), ×4, 14 cm⁻¹, 2.9 km/s, 24 ps, 6.6%; branch 2 at q = (1/11, 0, 0), ×4, 8 cm⁻¹, 1.6 km/s, 64 ps, 5.7%; branch 1 at q = (1/11, 0, 0), ×4, 6 cm⁻¹, 1.3 km/s, 91 ps, 5.4%; branch 2 at q = (1/11, 0, 1/5), ×8, 10 cm⁻¹, 1.5 km/s, 33 ps, 4.6%; branch 2 at q = (1/11, 1/11, 0), ×4, 9 cm⁻¹, 1.4 km/s, 60 ps, 3.4%; branch 3 at q = (1/11, 1/11, 0), ×4, 20 cm⁻¹, 2.9 km/s, 12 ps, 3.1%; branch 1 at q = (1/11, 0, 1/5), ×8, 9 cm⁻¹, 1.2 km/s, 35 ps, 3.1%; branch 1 at q = (1/11, 1/11, 0), ×4, 9 cm⁻¹, 1.3 km/s, 56 ps, 2.9%. The modes nearest Γ also stand for the longer waves that the mesh misses, so their shares, and those of the lowest frequencies, depend on the mesh. The four-phonon rates are sampled at random, so the lifetime and share of a mode that is scattered mostly that way can be far off.", "It would be 65% higher without four-phonon scattering, the same with one isotope of each element, and the same by relaxation times, which treat every collision as resisting the flow. Tunnelling between modes gives 32% of it, or 0.13 W/(m K), which is left out of the shares of the heat above. Our own correction for the longest sound waves, which phono3py's mesh samples poorly, gives 12% of the conductivity. In grains of 100 nm, whose walls scatter every phonon, it is 0.32 W/(m K), or 82% as much. That includes 0.13 W/(m K) of tunnelling, which was calculated again with the walls' scattering added to the modes' widths. Of the heat in those grains, tunnelling aside, half is carried below 19 cm⁻¹ and nine tenths below 47, and the lowest three branches carry 79%. With tunnelling, the conductivity within such a grain is 0.36 W/(m K) along a, 0.36 along b and 0.26 along c. Tunnelling isn't calculated again for the mean values without four-phonon scattering and with one isotope of each element, but is held at 0.13 W/(m K).", "By the fitted force constants, the lowest optical mode at Γ is 30 cm⁻¹, moving the atoms mostly perpendicular to c, with 55% of its kinetic energy on Ag (28% on Ag2 and 27% on Ag1) and 45% on Te; and the lowest mode of the waves that double the cell, at q = (1/2, 1/2, 0), is 17 cm⁻¹, moving the atoms mostly perpendicular to c, with 51% of its kinetic energy on Ag (51% on Ag1) and 49% on Te. Under 40 cm⁻¹ the fit can be off by tens of cm⁻¹, and can hide a weak instability. A mode can be low because its atoms are heavy, so these shares needn't show which atom is held most loosely.", "At 600 K its phonons are strongly damped. Heat then also shifts their frequencies, which is left out, and can change the value by a third or more.", "A separate calculation of its harmonic spectrum, by frozen waves, found no imaginary mode at its own wavevectors."]}, "run_times": {"this_property": ["Drawing of randomly displaced supercells: 1 s on 4 vCPUs (AMD EPYC).", "r²SCAN+rVV10 single point, 106 runs: from 8 s (36 atoms, 2×2×2 k-mesh) to 35 s (45 atoms, 6 k-points) on 16 vCPUs, summing to 28 min.", "r²SCAN+rVV10 single point, 30 runs: from 22 s (27 atoms, 6 k-points) to 35 s (27 atoms, 2×2×2 k-mesh) on 4 vCPUs (AMD EPYC), summing to 14 min.", "r²SCAN DFPT permittivity and Born charges with their ground state (9 atoms, 75 k-points, further k-points of its own for the field's response): 28 s on 16 vCPUs (AMD EPYC).", "phono3py and FourPhonon, phonon Boltzmann transport with three-phonon scattering and randomly sampled four-phonon processes, after a fit of force constants to given forces (9 atoms, 1,210 three-phonon q-points): 3.9 min on 16 vCPUs (AMD EPYC).", "Together these used 9.7 vCPU-hours."]}}